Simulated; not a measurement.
{"formula": "BaSr2Al", "space_group": "P4mm", "property": "orbital make-up of the electronic states", "method": {"name": "r²SCAN, with Löwdin's projections of the states", "program": "our DFT code", "known_error": "In our tests on 61 crystals, our DFT code and VASP agreed within 0.05 eV on a centre and 1 point on a share nine times in ten, but another choice of orbitals often changes a share by 10 to 60% of itself, and typically moves a centre by 0.1 eV, or by 0.3 for an early metal's d and 0.7 for a metal's p."}, "notes": ["Our DFT code projects the states on free atoms' orbitals, made orthogonal by Löwdin's method, and our own script averages over energy, so counts and shares are approximate."], "caution": "The crystal's structure or ground state is in some doubt; see the notes after the results.", "values": {"filled_shells": null, "shares_at_the_fermi_level_percent": null}, "structure": {"cell": {"a": 4.08, "c": 10.988}, "sites": [["Ba", "1a", 0, 0, 0], ["Sr", "1a", 0, 0, 0.3619], ["Sr", "1b", 0.5, 0.5, 0.6685], ["Al", "1b", 0.5, 0.5, 0.195]], "relaxed_in": "r²SCAN", "starting_structure": "a calculated one from the Alexandria database"}, "ground_state": {"method": "r²SCAN", "program": "our DFT code", "energy_above_hull_meV_per_atom": 62, "magnetic_order": "antiferromagnetic"}, "notes_on_the_results": {"notes": ["A run for this analysis departs from the ground state's: a moment differs by 0.17 μB. So one of the two isn't converged, or they are in different states. For that reason its figures, which follow, don't count as the crystal's values. Filled states per atom, of the shells that this analysis covers, with their centre, and in brackets their mean energies around the 10% and the 90% mark: Ba 5p, 6.0 electrons at −14.30 eV (−14.56 to −14.07); Al 3p, 2.9 electrons at −1.04 eV (−2.61 to −0.26). Energies are from the Fermi level, and states are counted down to −17 eV. A shell may have gaps between its marks, and a little weight in a distant band can pull either one far out.", "A run for this analysis departs from the ground state's: a moment differs by 0.17 μB. So one of the two isn't converged, or they are in different states. For that reason its figures, which follow, don't count as the crystal's values. States at the Fermi level, per eV and per atom of each element: Ba 5d 0.424, Sr 4d 0.355 and Al 3p 0.456. So the states there are 21% Ba 5d, 36% Sr 4d, 23% Al 3p and 20% in other orbitals. The d shells of Ba and Sr are wide enough to take in part of their neighbours' states, so their shares can be too high. All the states, of both spins, per eV and atom: 0.495 at the Fermi level. Below it they average 0.900 over 0.3 eV and 0.868 over 1.5 eV, and above it 1.015 and 1.173. Averaged over about 0.1 eV, the curve that gives those means has 0.855 at its own Fermi level, so the figures at the Fermi level depend much on how the states are smeared and sampled. Within 1.5 eV of the Fermi level, and averaged over about 0.1 eV, that density is highest (1.67) at the upper end of that range. It is lowest (0.57) at the lower end of that range.", "The remaining notes are on the crystal's structure and ground state.", "Only some starts reach its moments, and DFT often gives such a metal moments that the real one lacks, so this one's may not be real."]}, "run_times": {"this_property": ["Our DFT code, r²SCAN single point with density of states, 8 runs (8 atoms, 768-point k-mesh for the density of states, spin-polarised): from 60 s (243 k-points) to 2.3 min (507 k-points) on 16 vCPUs, summing to 13 min.", "Of these, the runs added for the analysis of the shells (methods run: r²SCAN) used 95 vCPU-minutes.", "Of these, the runs added for the analysis of the Fermi level (methods run: r²SCAN) used 1.8 vCPU-hours.", "A calculation may also rest on runs that weren't added for it."]}}